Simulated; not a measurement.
{"formula": "Ba2Ni3O8", "space_group": "C2/m", "property": "orbital make-up of the electronic states", "method": {"name": "r²SCAN+U (U = 2.4 eV on Ni), with Löwdin's projections of the states", "program": "our DFT code", "known_error": "In our tests on eleven compounds of Cr to Ni, VASP's U, which acts on other orbitals than our DFT code's, gave the d states 1 to 9 points more of the valence edge, in one made the lowest empty state another band's, and moved the d states' centre up by up to 0.4 eV and the anion's p down by up to 0.6 in the five where those were compared, while another choice of orbitals often changes a share by 10 to 60% of itself."}, "notes": ["Our DFT code projects the states on free atoms' orbitals, made orthogonal by Löwdin's method, and our own script averages over energy, so counts and shares are approximate.", "A shell's centre is the mean energy of the middle 80% of its filled states, over all its element's atoms, and its marks are the means around their 10% and 90% points. Its count includes its share of the bonds, so a formally empty shell has one too.", "What a shell has below the lowest energy that is counted, as in the 2s bands of N, O and F, is left out, so its count can be short.", "Energies are from the valence-band top, and states are counted down to −12 eV, or −17 for Ba 5p. A shell may have gaps between its marks, so its centre is a mean and needn't be a level. Weight in a distant band can pull a mark far out, and the centre too.", "The U lowers the filled states of the shell that it acts on and raises the empty ones, so these figures depend on its size.", "The shares of the highest filled and the lowest empty state are means over any states that are degenerate with them. Those within 0.3 eV can differ, since a flatter band nearby can outweigh that state.", "The rest of the states lies in shells that aren't named, such as most elements' outer s, or in no orbital, as between the atoms. Most metals' empty p shells aren't projected on, so their neighbours' counts and shares take in part of that weight.", "The empty d shell of Ba is projected on for the shares, and not for the counts.", "The d shell of Ba is wide enough to take in part of the neighbours' states, so its weight in the filled states can be too high.", "These states are calculated without spin–orbit coupling, which would split Ba 5p.", "The remaining notes are on the crystal's structure and ground state.", "In a compound of low-spin Fe, Co or Ni without moments, the gap in r²SCAN+U can be too wide as well as too narrow."], "structure": {"cell": {"a": 12.28, "b": 5.832, "c": 5.016, "beta": 108.85}, "sites": [["Ba", "4i", 0.2802, 0, 0.8191], ["Ni", "2a", 0, 0, 0], ["Ni", "4h", 0, 0.2501, 0.5], ["O", "4i", 0.0833, 0, 0.3925], ["O", "4i", 0.4099, 0, 0.5285], ["O", "8j", 0.0841, 0.2208, 0.8802]], "relaxed_in": "r²SCAN+U (U = 2.4 eV on Ni)", "starting_structure": "a guess, made by putting other elements into a known structure and scaling its cell"}, "values": {"filled_shells": {"Ba 5p": {"electrons_per_atom": 5.8, "centre_eV": -10.87, "lower_mark_eV": -11.4, "upper_mark_eV": -8.9}, "Ni 3d": {"electrons_per_atom": 8.0, "centre_eV": -3.89, "lower_mark_eV": -5.6, "upper_mark_eV": -1.6}, "O 2p": {"electrons_per_atom": 5.0, "centre_eV": -2.79, "lower_mark_eV": -5.6, "upper_mark_eV": -0.5}}, "shares_within_0.3_eV_of_the_valence_band_top_percent": {"O 2p": 84, "Ni 3d": 11, "Ba 5d": 3, "the rest": 3}, "shares_within_0.3_eV_of_the_conduction_band_bottom_percent": {"Ni 3d": 48, "O 2p": 42, "Ba 5d": 4, "the rest": 6}, "shares_of_the_highest_filled_state_percent": {"O 2p": 91, "Ni 3d": 7, "the rest": 2}, "shares_of_the_lowest_empty_state_percent": {"Ni 3d": 53, "O 2p": 35, "Ba 5d": 6, "the rest": 6}}, "ground_state": {"method": "r²SCAN+U", "program": "our DFT code", "energy_above_hull_meV_per_atom": 184, "magnetic_order": "none"}, "notes_on_the_results": {"notes": ["The highest energy at which Ba 5p holds most of the states is −10.34 eV, and the next band begins 3.90 eV above that."]}, "run_times": {"this_property": ["Our DFT code, r²SCAN+U single point with density of states, 2 runs (13 atoms, 6×6×6 k-mesh, 1,452-point k-mesh for the density of states): 28 to 32 s each on 16 vCPUs (AMD EPYC).", "Of these, the runs added for the analysis of the shells (methods run: r²SCAN+U) used 8.5 vCPU-minutes.", "Of these, the runs added for the analysis of the band edges (methods run: r²SCAN+U) used 7.5 vCPU-minutes.", "A calculation may also rest on runs that weren't added for it."]}}